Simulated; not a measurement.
{"formula": "NiNpSn2O8", "space_group": "Cmmm", "property": "relaxed structure and formation energy", "method": {"name": "r²SCAN+U (U = 2.4 eV on Ni and 1 eV on Np)", "program": "dft", "known_error": "On 18 oxides and halides of Np and Pu in our tests, each left out of the fit of its elements' energies, it missed measured formation enthalpies by 0.04 eV per atom on average, but, partly against estimated enthalpies, it put some halides 0.05 to 0.27 too low."}, "notes": ["A learned potential took the relaxation's first steps, and DFT finished it. No distortion of lower symmetry was looked for, except any that an order of spins or orbitals brings, so the crystal may be unstable against one.", "The values with spin–orbit coupling rest on a further run, with no atom moved and the spins started along c. All the others leave it out.", "The hull is built from a list of measured and predicted phases of these elements, in the same method. Most of those were relaxed by a learned potential and then loosely by DFT, which in a few left the potential's cell as it was.", "The energies of the metals with a U, and of O₂, F₂ and Cl₂, each have a shift that is fitted to measured formation enthalpies.", "A label such as O1 counts that element's sites, in the structure's order.", "The formation energy is relative to Ni's fitted energy, Np's fitted energy, grey Sn and O₂'s fitted energy.", "Our list of phases has no other structure of this formula, so none was compared.", "The moments on neptunium are the spins alone, without the orbital moment, which opposes the spin and is usually as large or larger. The real moments on neptunium, and their order, may be quite different, or they may vanish.", "Neptunium has no stable isotope, so this crystal is radioactive.", "Its gap is called direct or indirect in the zone of the magnetic cell, which is twice as large as the crystal's primitive cell and folds its bands.", "The formation energy isn't corrected for spin–orbit coupling.", "In our tests on oxides, the gap in r²SCAN with a U missed measured ones by 0.5 eV on average, and was about as often too wide as too narrow.", "With spin–orbit coupling a gap in r²SCAN+U is usually too narrow, so it needn't be nearer the real one than the gap without.", "r²SCAN+U can choose the wrong magnetic order, or give one to a crystal that really has none."], "caution": "Some of these results are doubtful; see the notes after them.", "values": {"formation_energy_eV_per_atom": -2.101, "energy_above_hull_meV_per_atom": 47, "band_gap_eV": 2.07, "gap_is_direct": true, "least_direct_gap_eV": 2.07, "density_g_per_cm3": 7.37, "volume_Å3_per_atom": 12.41, "magnetic_order": "antiferromagnetic", "kind_of_order_is_decided_in_this_method": true, "net_moment_μB_per_formula_unit": 0.0, "band_gap_with_spin_orbit_eV": 1.94, "dimensions_of_bonding": 3, "is_polar": false, "nearest_neighbours_Å": {"Np–O": 2.02, "Sn–O": 2.03, "Ni–O": 2.09}, "neighbours": {"Ni": "6 O (2 at 2.09 and 4 at 2.10 Å) [NiO₆ octahedron, angles 79 to 101°]", "Np": "6 O (4 at 2.02 and 2 at 2.16 Å) [NpO₆ octahedron, angles 83 to 97°]", "Sn": "6 O (2 at 2.03, 2 at 2.08 and 2 at 2.11 Å) [SnO₆ octahedron, angles 77 to 99°]", "O1": "2 Sn at 2.03 Å and 1 Ni at 2.09 Å", "O2": "2 Sn at 2.08 Å and 1 Np at 2.16 Å", "O3": "1 Np at 2.02 Å, 1 Ni at 2.10 Å and 1 Sn at 2.11 Å"}, "shortest_distances_of_other_pairs_Å": {"Sn–Sn": 3.01, "Ni–Np": 3.13, "Ni–Sn": 3.76, "Np–Sn": 3.81}, "lowest_mixture_of_other_formulas": [{"formula": "SnO2", "space_group": "P4_2/mnm", "share_of_atoms": 0.5, "formation_energy_eV_per_atom": -1.968, "structure_is_from": "the Materials Project"}, {"formula": "NiNpO4", "space_group": "P2_1/c", "share_of_atoms": 0.5, "formation_energy_eV_per_atom": -2.33, "structure_is_from": "Alexandria"}], "energy_above_that_mixture_meV_per_atom": 47}, "structure": {"cell": {"a": 6.891, "b": 6.904, "c": 6.26}, "sites": [["Ni", "2a", 0, 0, 0], ["Np", "2d", 0, 0, 0.5], ["Sn", "4l", 0, 0.5, 0.2402], ["O", "4i", 0, 0.3031, 0], ["O", "4j", 0, 0.3132, 0.5], ["O", "8o", 0.1944, 0, 0.2585]], "relaxed_in": "r²SCAN+U (U = 2.4 eV on Ni and 1 eV on Np)", "before_relaxation": {"source": "a calculated one from the Alexandria database", "space_group": "Cmmm", "cell": {"a": 6.979, "b": 6.987, "c": 6.326}, "sites": [["Ni", "2a", 0, 0, 0], ["Np", "2d", 0, 0, 0.5], ["Sn", "4l", 0, 0.5, 0.2407], ["O", "4i", 0, 0.303, 0], ["O", "4j", 0, 0.3121, 0.5], ["O", "8o", 0.1929, 0, 0.2598]]}}, "notes_on_the_results": {"notes": ["Through its 6 O, Ni shares edges with 2 Np, and corners with 8 Sn. Through its 6 O, Np shares edges with 2 Ni, and corners with 8 Sn. Through its 6 O, Sn shares edges with 2 Sn, and corners with 4 Ni and 4 Np.", "Occupations of the d and f shells' natural orbitals, out of 1 for each spin, with U = 2.4 eV on Ni and 1 eV on Np: Ni, majority 1.00 × 2, 0.99 × 3 and minority 1.00 × 2, 0.98, 0.14, 0.13; Np, majority 1.00, 0.42, 0.39, 0.28, 0.18, 0.10, 0.09 and minority 0.29 × 2, 0.20, 0.16, 0.11, 0.10, 0.00. These 5f orbitals are found without spin–orbit coupling, which would mix them, so the real states are combinations of them.", "The electrons with a U may settle in several states, and this is the lowest that a search found in this cell."]}, "run_times": {"relaxation_and_ground_state": ["The learned potential PET-OMat, first guess at the structure, which DFT may not use (12 atoms): 16 s on 4 vCPUs (Intel Xeon).", "r²SCAN+U single point, 16 runs: from 15 s (12 atoms, 72 k-points, light settings) to 83 s (12 atoms, 256 k-points, spin-polarised) on 4 vCPUs (Intel Xeon), summing to 10 min.", "r²SCAN+U single point, 2 runs (spin-polarised): 18 s (12 atoms, 72 k-points) and 39 s (24 atoms, 128 k-points) on 16 vCPUs (Intel Xeon).", "r²SCAN+U search for the lowest filling of the orbitals, 2 runs (spin-polarised, light settings): 19 s (24 atoms, 12 k-points) and 2.0 min (12 atoms, 3×3×3 k-mesh) on 4 vCPUs (Intel Xeon).", "r²SCAN+U relaxation, 2 runs (spin-polarised): 19 s (12 atoms, 72 k-points, 7 steps) and 45 s (24 atoms, 128 k-points, 4 steps) on 16 vCPUs (AMD EPYC).", "r²SCAN+U single point with band energies, 3 runs (24 atoms, spin-polarised): from 19 s (24 k-points, bands at 13 k-points) to 52 s (128 k-points, bands at 94 k-points) on 16 vCPUs (Intel Xeon), summing to 1.7 min.", "r²SCAN+U+SOC single point with band energies, 2 runs (24 atoms, 24 k-points): 2.3 min (bands at 13 k-points) and 24 min (with a search for the band edges over many further k-points) on 16 vCPUs (Intel Xeon).", "Together these used 8.8 vCPU-hours."]}}